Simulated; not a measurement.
{"formula": "MgAg2Au2", "space_group": "C2/m", "property": "orbital make-up of the electronic states", "method": {"name": "r²SCAN, with Löwdin's projections of the states", "program": "our DFT code", "known_error": "In our tests on 61 crystals, our DFT code and VASP agreed within 0.05 eV on a centre and 1 point on a share nine times in ten, but another choice of orbitals often changes a share by 10 to 60% of itself, and typically moves a centre by 0.1 eV, or by 0.3 for an early metal's d and 0.7 for a metal's p."}, "notes": ["Our DFT code projects the states on free atoms' orbitals, made orthogonal by Löwdin's method, and our own script averages over energy, so counts and shares are approximate.", "A shell's centre is the mean energy of the middle 80% of its filled states, over all its element's atoms, and its marks are the means around their 10% and 90% points. Its count includes its share of the bonds, so a formally empty shell has one too.", "Energies are from the Fermi level, and states are counted down to −12 eV. A shell may have gaps between its marks, so its centre is a mean and needn't be a level. Weight in a distant band can pull a mark far out, and the centre too.", "Densities of states are of both spins, and are converged to about 5%, except beside narrow peaks and in dips. Those at the Fermi level are averaged over about 0.1 eV, so beside a steep edge they take in its tail.", "These states are calculated without spin–orbit coupling, which would split Au 5d."], "caution": "Some of these results are doubtful; see the notes after them.", "values": {"filled_shells": {"Ag 4d": {"electrons_per_atom": 9.9, "centre_eV": -4.92, "lower_mark_eV": -6.3, "upper_mark_eV": -3.4}, "Au 5d": {"electrons_per_atom": 9.8, "centre_eV": -4.61, "lower_mark_eV": -6.2, "upper_mark_eV": -3.1}}, "states_at_the_fermi_level_per_eV_per_atom": 0.27, "mean_states_per_eV_per_atom_in_ranges_from_the_fermi_level": {"−1.5 to 0 eV": 0.26, "−0.3 to 0 eV": 0.27, "0 to 0.3 eV": 0.28, "0 to 1.5 eV": 0.25}, "shares_at_the_fermi_level_percent": {"Au 5d": 9, "Ag 4d": 6, "the rest": 86}, "states_at_the_fermi_level_per_eV_per_atom_of_its_element": {"Ag 4d": 0.038, "Au 5d": 0.057}}, "structure": {"cell": {"a": 9.067, "b": 4.103, "c": 6.443, "beta": 133.6}, "sites": [["Mg", "2a", 0, 0, 0], ["Ag", "4i", 0.1978, 0, 0.5966], ["Au", "4i", 0.4013, 0, 0.1953]], "relaxed_in": "r²SCAN", "starting_structure": "a calculated one from the Alexandria database"}, "ground_state": {"method": "r²SCAN", "program": "our DFT code", "energy_above_hull_meV_per_atom": 24, "magnetic_order": "none"}, "notes_on_the_results": {"notes": ["Within 1.5 eV of the Fermi level the density of states, per eV and atom and averaged over about 0.1 eV, is highest (0.28) at +0.30 eV. Within 1.5 eV of the Fermi level it is lowest (0.21) at +1.35 eV.", "The rest of the states lies in shells that aren't named, such as most elements' outer s, or in no orbital, as between the atoms. At the Fermi level it is so large that the named shells are a poor description. Most metals' empty p shells aren't projected on, so their neighbours' counts and shares take in part of that weight."]}, "run_times": {"this_property": ["Our DFT code, r²SCAN single point with density of states (5 atoms, 10×10×10 k-mesh, 19×19×19 k-mesh for the density of states): 37 s on 16 vCPUs (AMD EPYC)."]}}